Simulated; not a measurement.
{"series": "Core levels after adsorption of the compounds MCl4 on Si(100)-(2×1), with one OH and one H on each dimer, and every OH on the same side of the row", "what_changes": "the central atom M", "about": "These values are gathered from the members' own records, and the series may have further members that aren't given here. A pair of members is compared in the methods that have both. The methods disagree on it if two put it in opposite orders, each by more than any stated margin, and it's otherwise too close to tell if one is within that margin. Signs are counted likewise. A percentage is null where the mean size is within the margin. Agreement between methods doesn't show that they're right.", "quantities": [{"quantity": "shift of the named atom's line from the free molecule's, in eV", "methods_and_checks": ["Plane-wave PAW DFT in VASP 6.6.1, as the difference of total energies with and without a core hole, corrected on a surface for the hole's periodic images. Each functional takes the same structure, which r²SCAN+rVV10 in our DFT code relaxed, mostly from a learned potential's proposal. Each element's binding energies are tied to one measured line, so the functionals' agreement on their size shows little, and it's their changes between members that test them. The runs have a frozen core, and on our test molecules r²SCAN's 2p shifts of Al, Si, P and S were on average 6 to 7% larger than all-electron PySCF's, by up to 0.6 eV, and some metals' were off by as large a share or more. A small shift whose initial- and final-state parts nearly cancel can be off by a larger one. A member with unlike atoms of an element gives the sort that its note names. Unless the quantity names an element, that atom can be of another element from one member to the next, as the one that binds comes first. Outside metals each face has its own zero, its vacuum level, so a change of binding energy between faces includes that of their potentials, and spectra wouldn't show it as it stands. Members can differ in their site and coverage, and their own records have the known errors."], "members": [{"member": "ZrCl4", "note": "3d5/2 of Zr in ZrCl4, bonded to 4 Cl, and to 2 O of the surface; counted from free ZrCl4's Zr bonded to 4 Cl; its own record has a doubt; its sort is unchecked against measurements. Its energy was slow to settle, probably as electrons drifted into a level that the hole pulls down, so every functional's value may include some or all of that transfer.", "r²SCAN": -2.69, "HSE06": -2.63, "PBEsol": -2.71}, {"member": "SnCl4", "note": "3d5/2 of Sn in SnCl4, bonded to 4 Cl, and to O of the surface; counted from free SnCl4's Sn bonded to 4 Cl; its own record has a doubt; its sort is unchecked against measurements. Its energy was slow to settle, probably as electrons drifted into a level that the hole pulls down, so every functional's value may include some or all of that transfer.", "r²SCAN": -2.96, "HSE06": -2.78, "PBEsol": -3.12}, {"member": "HfCl4", "note": "4f7/2 of Hf in HfCl4, bonded to 4 Cl, and to 2 O of the surface; counted from free HfCl4's Hf bonded to 4 Cl; its own record has a doubt; its sort is unchecked against measurements. Its energy was slow to settle, probably as electrons drifted into a level that the hole pulls down, so every functional's value may include some or all of that transfer.", "r²SCAN": -2.53, "HSE06": -2.51, "PBEsol": -2.57}], "agreement": {"margin": 0.1, "all methods": {"on_each_member's_sign": {"agree": 3, "disagree": 0}, "on_each_pair's_order": {"agree": 3, "disagree": 0}}, "HSE06 against r²SCAN": {"on_each_member's_sign": {"agree": 3, "disagree": 0}, "on_each_pair's_order": {"agree": 3, "disagree": 0}, "mean_difference": 0.0867, "mean_absolute_difference_as_percent_of_the_mean_size": 3.2, "mean_absolute_difference_in_changes_between_members_as_percent_of_their_mean_size": 37.2}, "PBEsol against r²SCAN": {"on_each_member's_sign": {"agree": 3, "disagree": 0}, "on_each_pair's_order": {"agree": 3, "disagree": 0}, "mean_difference": -0.0733, "mean_absolute_difference_as_percent_of_the_mean_size": 2.7, "mean_absolute_difference_in_changes_between_members_as_percent_of_their_mean_size": 32.6}}}, {"quantity": "Cl 2p3/2 binding energy from the clean face's vacuum level, in eV", "methods_and_checks": ["Plane-wave PAW DFT in VASP 6.6.1, as the difference of total energies with and without a core hole, corrected on a surface for the hole's periodic images. Each functional takes the same structure, which r²SCAN+rVV10 in our DFT code relaxed, mostly from a learned potential's proposal. Each element's binding energies are tied to one measured line, so the functionals' agreement on their size shows little, and it's their changes between members that test them. The runs have a frozen core, and on our test molecules r²SCAN's 2p shifts of Al, Si, P and S were on average 6 to 7% larger than all-electron PySCF's, by up to 0.6 eV, and some metals' were off by as large a share or more. A small shift whose initial- and final-state parts nearly cancel can be off by a larger one. A member with unlike atoms of an element gives the sort that its note names. Unless the quantity names an element, that atom can be of another element from one member to the next, as the one that binds comes first. Outside metals each face has its own zero, its vacuum level, so a change of binding energy between faces includes that of their potentials, and spectra wouldn't show it as it stands. Members can differ in their site and coverage, and their own records have the known errors."], "members": [{"member": "ZrCl4", "note": "2p3/2 of Cl in ZrCl4, bonded to Zr; its sort is unchecked against measurements", "r²SCAN": 202.73, "HSE06": 202.74, "PBEsol": 202.74}, {"member": "SnCl4", "note": "2p3/2 of Cl in SnCl4, bonded to Sn; the mean of 1 at 203.37 and 3 at 203.85 in r²SCAN; its own record has a doubt; its sort is unchecked against measurements. At least one line's energy was slow to settle, probably as electrons drifted into a level that the hole pulls down, so every functional's value may include some or all of that transfer.", "r²SCAN": 203.73, "HSE06": 203.81, "PBEsol": 203.69}, {"member": "HfCl4", "note": "2p3/2 of Cl in HfCl4, bonded to Hf; its sort is unchecked against measurements", "r²SCAN": 202.96, "HSE06": 202.97, "PBEsol": 202.98}], "agreement": {"margin": 0.1, "all methods": {"on_each_member's_sign": {"agree": 3, "disagree": 0}, "on_each_pair's_order": {"agree": 3, "disagree": 0}}, "HSE06 against r²SCAN": {"on_each_member's_sign": {"agree": 3, "disagree": 0}, "on_each_pair's_order": {"agree": 3, "disagree": 0}, "mean_difference": 0.0333, "mean_absolute_difference_as_percent_of_the_mean_size": 0.0, "mean_absolute_difference_in_changes_between_members_as_percent_of_their_mean_size": 7.0}, "PBEsol against r²SCAN": {"on_each_member's_sign": {"agree": 3, "disagree": 0}, "on_each_pair's_order": {"agree": 3, "disagree": 0}, "mean_difference": -0.00333, "mean_absolute_difference_as_percent_of_the_mean_size": 0.0, "mean_absolute_difference_in_changes_between_members_as_percent_of_their_mean_size": 6.0}}}]}